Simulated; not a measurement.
{"material": "amorphous Lu₀.₉Zr₀.₁O₁.₅₅ on GaN", "family": "amorphous insulators on GaN and silicon carbide", "design": {"channel": "GaN", "host": "Lu", "guest": "Zr", "share": 0.1, "nitrogen": 0}, "what": "band alignment of amorphous Lu₀.₉Zr₀.₁O₁.₅₅ on GaN(0001)", "method": "The line-up is the mean of 10 stacks in r²SCAN, and the insulator's edges are the median of 6 vibrating cells in dielectric-dependent PBE0. All were quenched with the learned potential PET-MAD. The channel's edges are HSE06's, with spin–orbit coupling. The code is our DFT code, but for the channel's lattice and spin–orbit shift and the permittivity, which are VASP's. The interfaces are abrupt, with no interlayer. A stack has a gap if r²SCAN gives it over 0.3 eV at its one k-point. The others are averaged in, and the barriers are unsound if they are the majority. The optical permittivity is from r²SCAN in VASP.", "check_against_measurements": {"summary": "Barriers for holes were compared with 18 photoemission values from three groups, mostly of simple oxides on GaN. A change of insulator within one group's values was 0.63 eV off, against 1.03 eV for predicting no change, but among the metal oxides alone it was hardly better than predicting no change. Barriers for electrons failed the same check (1.6 eV off, no better than no change), and oxynitrides, the interface's own dipole and the other properties are unchecked.", "properties": {"barrier for holes": {"bar": "missed, with an error in a change of 0.63 eV, where 0.5 was allowed and predicting no change gives 1.03", "least_change_taken_as_resolved": "0.65 eV"}}, "failed": {"barrier for electrons": "an error in a change of 1.63 eV, against a bar of 0.50 and 1.60 for predicting no change"}}, "known_limit": "Against 12 measured cases on GaN and SiC, ten of this method's conduction edges were within about 0.8 eV, as often high as low. MgO's was about 3 eV too low, and that of an oxide of Al and Ti 1.5 eV too high. So a change in the barrier for electrons between insulators was no better than predicting none.", "caveats": ["By our own rule, a cell is partly crystallised if its cations' strongest Bragg peak is over half a perfect crystal's. Glassy ones have 0.15 to 0.4 of it, and some lie between.", "The hybrid's gaps of these glasses can miss those of real films by about 2 eV either way. Silica's is 9.9 eV against a measured 8.9 (Afanas'ev and Stesmans, 2000), and MgO's barriers on GaN are 2.3 eV for holes and 0.1 for electrons, against a measured 1.2 and 2.8 (Supardan and colleagues, 2019)."], "percent_of_stacks_with_a_gap": 100.0, "channel_gap_ev": 3.154, "values": {"electron_barrier_ev": 1.423, "hole_barrier_ev": 1.212, "insulator_gap_ev": 5.789, "density_g_cm3": 8.884, "optical_permittivity": 3.756}, "standard_errors_of_sampling": {"electron_barrier_ev": 0.141, "hole_barrier_ev": 0.134, "insulator_gap_ev": 0.073, "density_g_cm3": 0.094, "optical_permittivity": 0.026}, "partly_crystallised_but_counted_with_the_rest": {"stacks": "4 of 10", "cells_of_the_glass": "1 of 6"}, "definitions": "The barrier for holes is the channel's valence edge less the insulator's, and that for electrons is the insulator's conduction edge less the channel's. By our own rule, the glass's valence edge passes over one filled level for every 20 anions, which in oxides usually puts it 0.2 to 0.7 eV under the highest, and with nitrogen can put it further. Its conduction edge passes over up to as many empty levels that are spread over fewer than ten atoms.", "run_times": ["r²SCAN and HSE06 on the channel's crystal in our DFT code (4 atoms): 11 s on 16 vCPUs (Intel Xeon).", "melt, quench and vibrations of the glass with PET-MAD, 6 runs (102 atoms): 1,187 to 1,775 s each on 4 vCPUs (AMD EPYC, Intel Xeon).", "r²SCAN relaxation of the glass in our DFT code, 6 runs (102 atoms): 189 to 896 s each on 16 vCPUs (AMD EPYC).", "levels of the glass in our DFT code, once with HSE06 and twice with dielectric-dependent PBE0, 6 runs (102 atoms): 499 to 1,055 s each on 16 vCPUs (AMD EPYC, Intel Xeon).", "melt and quench of the insulator on the channel with PET-MAD, 10 runs (279 atoms): 718 to 1,921 s each on 16 vCPUs (AMD EPYC, Intel Xeon).", "r²SCAN relaxation of the stack in our DFT code, 10 runs (369 atoms): 436 to 735 s each on 16 vCPUs (AMD EPYC, Intel Xeon)."]}